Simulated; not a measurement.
{"formula": "C12H28O4P2S4", "space_group": "P-1", "property": "relaxed structure and formation energy", "method": {"name": "r²SCAN+rVV10", "program": "dft", "known_error": "On molecular and organic crystals with hydrogen in our tests, none with a Hubbard U, it put 14 formation energies 0.1 eV per atom below their measured enthalpies, and made volumes 5% too small, on average. Its competing phases and elements may have used any of our builds. Put on one zero, their energies agreed within 0.13 meV per atom in nine of ten, but about one magnetic run in fifty ended in another state."}, "notes": ["The hull is built from a list of measured and predicted phases of these elements, in the same method. Most of those were relaxed by a learned potential and then loosely by DFT, which in a few left the potential's cell as it was.", "The formation energy leaves out zero-point energy, which matters with so much hydrogen.", "The cohesive energy is relative to free atoms, and not to free molecules.", "An organic compound can lie far above the hull and still keep, since its bonds change only over high barriers.", "The groups are judged by their atoms' distances, and leave out bonds to metals.", "A label such as C1 counts that element's sites, in the structure's order.", "Our list of phases has no other structure of this formula, so none was compared.", "In a crystal of molecules, the gap in r²SCAN+rVV10 was typically 35 to 45% narrower than by G₀W₀ in our tests."], "values": {"formation_energy_eV_per_atom": -0.372, "energy_above_hull_meV_per_atom": 67, "cohesive_energy_eV_per_atom": 4.15, "band_gap_eV": 3.29, "gap_is_direct": true, "least_direct_gap_eV": 3.29, "density_g_per_cm3": 1.41, "volume_Å3_per_atom": 10.01, "magnetic_order": "none", "covalent_groups_of_non_metals_per_formula_unit": {"C12H28O4P2S4": 1}, "dimensions_of_bonding": 0, "is_polar": false, "nearest_neighbours_Å": {"C–H": 1.09, "C–O": 1.47, "P–O": 1.57, "P–S": 1.93}, "neighbours": {"C1, C2, C3 and C4": "3 H at 1.09 Å and 1 C at 1.51 Å", "C5 and C6": "1 H at 1.09 Å, 1 O at 1.47 to 1.48 Å and 2 C at 1.51 Å", "H1, H2, H3, H4, H5, H6, H7, H8, H9, H10, H11, H12, H13 and H14": "1 C at 1.09 Å", "P": "2 O at 1.57 Å (97° apart) and 2 S at 1.93 and 2.08 Å", "O1 and O2": "1 C at 1.47 to 1.48 Å and 1 P at 1.57 Å (C–O–P 120 to 121°)", "S1": "1 P at 1.93 Å", "S2": "1 P at 2.08 Å and 1 S at 2.13 Å (P–S–S 100°)"}, "lowest_mixture_of_other_formulas": [{"formula": "CH4", "space_group": "I-43m", "share_of_atoms": 0.625, "formation_energy_eV_per_atom": -0.258, "structure_is_from": "the Materials Project"}, {"formula": "H3PO4", "space_group": "P2_1/c", "share_of_atoms": 0.16, "formation_energy_eV_per_atom": -1.641, "structure_is_from": "the Materials Project"}, {"formula": "C", "share_of_atoms": 0.115}, {"formula": "P2S7", "space_group": "P-1", "share_of_atoms": 0.09, "formation_energy_eV_per_atom": -0.174, "structure_is_from": "the Materials Project"}, {"formula": "S", "share_of_atoms": 0.01}], "energy_above_that_mixture_meV_per_atom": 67}, "structure": {"cell": {"a": 7.889, "b": 8.214, "c": 8.447, "alpha": 97.42, "beta": 111.36, "gamma": 94.64}, "sites": [["C", "2i", 0.1355, 0.0225, 0.3889], ["C", "2i", 0.1274, 0.4265, 0.8204], ["C", "2i", 0.2217, 0.6273, 0.6536], ["C", "2i", 0.2613, 0.2295, 0.2488], ["C", "2i", 0.2477, 0.5823, 0.828], ["C", "2i", 0.2634, 0.0595, 0.2982], ["H", "2i", -0.0052, 0.035, 0.3078], ["H", "2i", -0.0175, 0.4372, 0.7534], ["H", "2i", 0.0791, 0.6452, 0.5864], ["H", "2i", 0.1225, 0.2441, 0.1656], ["H", "2i", 0.1397, 0.8974, 0.4192], ["H", "2i", 0.1485, 0.4025, 0.9498], ["H", "2i", 0.1777, 0.1105, 0.5094], ["H", "2i", 0.1624, 0.3212, 0.7511], ["H", "2i", 0.2548, 0.5275, 0.5759], ["H", "2i", 0.3062, 0.3232, 0.3651], ["H", "2i", 0.3108, 0.7408, 0.666], ["H", "2i", 0.3539, 0.2503, 0.1818], ["H", "2i", 0.3925, 0.5733, 0.8995], ["H", "2i", 0.4036, 0.042, 0.3766], ["P", "2i", 0.3261, 0.806, 0.1107], ["O", "2i", 0.1964, 0.721, 0.9226], ["O", "2i", 0.201, 0.9379, 0.1366], ["S", "2i", 0.4194, 0.6697, 0.2844], ["S", "2i", 0.4391, 0.0706, 0.9022]], "relaxed_in": "r²SCAN+rVV10", "before_relaxation": {"source": "a measured one from the Crystallography Open Database", "space_group": "P-1", "cell": {"a": 8.134, "b": 8.364, "c": 8.481, "alpha": 97.78, "beta": 111.06, "gamma": 94.83}, "sites": [["C", "2i", 0.1329, 0.016, 0.3779], ["C", "2i", 0.1371, 0.4356, 0.8262], ["C", "2i", 0.2334, 0.6242, 0.6576], ["C", "2i", 0.2509, 0.2257, 0.2438], ["C", "2i", 0.2561, 0.5857, 0.8322], ["C", "2i", 0.2598, 0.0591, 0.2926], ["H", "2i", 0.006, 0.031, 0.298], ["H", "2i", 0.007, 0.443, 0.756], ["H", "2i", 0.104, 0.642, 0.592], ["H", "2i", 0.124, 0.238, 0.167], ["H", "2i", 0.146, 0.904, 0.402], ["H", "2i", 0.154, 0.417, 0.937], ["H", "2i", 0.164, 0.088, 0.481], ["H", "2i", 0.166, 0.348, 0.766], ["H", "2i", 0.263, 0.539, 0.597], ["H", "2i", 0.279, 0.299, 0.343], ["H", "2i", 0.307, 0.722, 0.657], ["H", "2i", 0.323, 0.25, 0.187], ["H", "2i", 0.377, 0.576, 0.892], ["H", "2i", 0.378, 0.0473, 0.365], ["P", "2i", 0.33, 0.8113, 0.1093], ["O", "2i", 0.2073, 0.7259, 0.9224], ["O", "2i", 0.2078, 0.9406, 0.1314], ["S", "2i", 0.4165, 0.6802, 0.283], ["S", "2i", 0.4419, 0.0674, 0.9025]]}}, "measured": ["Measured at 173 K: a = 8.134 Å, b = 8.364 Å, c = 8.481 Å, α = 97.78°, β = 111.06° and γ = 94.83° (Tiekink, Zeitschrift für Kristallographie - New Crystal Structures 216, 247, 2001; COD 8100951). The relaxed volume is 5.2% smaller. In the measured cell, the relaxed fractional coordinates put every atom but H within 0.10 Å of its measured place, and every H within 0.28 Å. A measured place of H is often rough, above all where it was found with X-rays, which hardly see H and put it too near the atom that it is bonded to."], "notes_on_the_results": {"notes": ["DFT reaches this structure both by itself and after a learned potential has taken the relaxation's first steps. No distortion of lower symmetry was looked for, except any that an order of spins or orbitals brings, so the crystal may be unstable against one.", "Its volume ends 5% smaller than in the measured structure from which it began. The calculation leaves out thermal and zero-point expansion.", "The strongest bonds, judged by their lengths, form separate C₁₂H₂₈P₂O₄S₄ groups, and the shortest contact between those is H–H at 2.32 Å. Between atoms other than H it is C–C at 3.35 Å.", "The formation energy is relative to graphite, H₂ molecules, black P (measured enthalpies usually start from red P or else from white P, which lies higher), O₂ molecules and orthorhombic S₈.", "No moments survive from a start with parallel spins.", "The band gap is direct, at a point near k = (0.06, −0.12, 0.33). The valence bands are as high at the zone-boundary point k = (0, 0, 0.5), to within 0.01 eV. Here k is in the reciprocal axes of the conventional cell."]}, "run_times": {"relaxation_and_ground_state": ["The learned potential PET-MAD, first guess at the structure, which DFT may not use (50 atoms): 45 s on 4 vCPUs (AMD EPYC).", "r²SCAN+rVV10 single point, 2 runs (50 atoms, 18 k-points, spin-polarised): 6 to 13 s each on 16 vCPUs.", "r²SCAN+rVV10 relaxation, 4 runs (50 atoms): from 9 s (18 k-points, 7 steps) to 45 s (18 k-points, 13 steps) on 16 vCPUs, summing to 1.8 min.", "r²SCAN+rVV10 single point with band energies, 2 runs (50 atoms, 3×3×3 k-mesh): 13 s (bands at 108 k-points) and 23 s (bands at 40 k-points) on 16 vCPUs.", "Together these used 46 vCPU-minutes."]}}